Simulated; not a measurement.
{"title": "Ga(CH₃)₃(g) + H* → Ga(CH₃)₂* + CH₄(g), at a surface Si atom on H-covered Si(110)", "sort": "exchange with a surface group", "process": "epitaxy on Si from the vapour, or its doping, pretreatment or contamination", "equation": "Ga(CH₃)₃(g) + H* → Ga(CH₃)₂* + CH₄(g)", "surface": "H-covered Si(110): unreconstructed. Each dangling bond bears H. The site is a surface Si atom. In the equation, * marks a group on the surface.", "molecules": ["trimethylgallium"], "series": [{"series": "exchange with a surface group, as the reaction changes (crystal: Si; face: (110); cover of the other sites: H; at a surface Si atom)", "what_changes": "the reaction", "here": "Ga(CH₃)₃(g) + H* → Ga(CH₃)₂* + CH₄(g)"}, {"series": "exchange with a surface group, as the face changes (reaction: Ga(CH₃)₃(g) + H* → Ga(CH₃)₂* + CH₄(g); crystal: Si; cover of the other sites: H; at a surface Si atom)", "what_changes": "the face", "here": "(110)"}, {"series": "exchange with a surface group, as the crystal changes (reaction: Ga(CH₃)₃(g) + H* → Ga(CH₃)₂* + CH₄(g); face: (110); cover of the other sites: H)", "what_changes": "the crystal", "here": "Si, at a surface Si atom"}], "method": {"slab": "The slab has 5 atomic layers, and was built at the bulk's r²SCAN+rVV10 lattice constants. Its lowest layer is held, as is the underside's ending of H. The top's reconstruction and cover were chosen, and weren't tested against others. For this record DFT relaxed all but the 24 held atoms of the slab's 84 (Si₆₀H₂₄), in a periodic cell of 11.53 by 10.87 Å at 90° (1.25 nm²) that is 27.5 Å high. Any DFT that went into making the slab beforehand, as for its lattice constants, was done in our DFT code, another plane-wave PAW code.", "dft": "Plane-wave PAW DFT in VASP 6.6.1, with a cutoff of 500 eV, a 2×2 mesh of k-points shifted from Γ by 0.5 and 0.5 of a step, Gaussian smearing of 0.02 eV and a dipole correction. Each gas is one molecule in a box, at the same cutoff. The PAW datasets are VASP's C_GW_new, Ga_d, H_GW and Si, whose projectors are applied in real space on slabs. Structures were converged on r²SCAN+rVV10's own forces, to 0.03 eV/Å unless a doubt says otherwise, by our optimiser, in which a learned potential only chooses the next point. Each energy is then a single point from a fresh start, with its total moment held at a whole number. Where a closed shell on a slab had orbitals that polarise easily, or a narrow gap, a start with opposed moments was tried too, and a triplet if that won, if the gap was narrow or, in r²SCAN+rVV10, if one atom had filled and empty levels close together. A molecule with a small gap was tried at other total moments. Other methods began from r²SCAN+rVV10's moments, and on a slab kept an open shell's total. The lowest state is given, and that search can miss a lower one. The values in HSE06-D3(BJ), rev-vdW-DF2 and RPBE are such single points on r²SCAN+rVV10's structures, and not those methods' own minima or saddles. RPBE has no dispersion term, so can put a state that dispersion binds, as it does a large adsorbed molecule, far too high. Short launches in RPBE start each run, seed its spins, and print the charges of r²SCAN+rVV10's orbitals, which they then hold still. Their energies and forces, of which VASP can warn, aren't used.", "search": "Paths were searched with the potential PET-MAD (PET-MAD-S 1.6, learned from r²SCAN without spin), with D3(BJ) added. From 1 choice of reacting atoms it relaxed 112 poses with the bonds half made, tried to climb from 16 of them to saddles, and drove the bonds from 10 other starts, and found 10 paths, repeats included. One of the lowest paths was then tried in DFT. Each saddle has a negative curvature in DFT, and was followed down on both sides. A lower path, or another reaction altogether, may exist. Any barrier between the gas and the path's start wasn't searched for in DFT.", "clusters": "A value “on a cluster” is the slab's in HSE06-D3(BJ), plus the named method's less HSE06-D3(BJ)'s on C3H19GaSi4, which is cut from each structure around the reacting atoms, with H on its 7 cut bonds. A gas is its own cluster. Those runs are PySCF's, all-electron and scalar-relativistic (X2C), with density fitting and no counterpoise correction. The functionals are in x2c-TZVPPall with added diffuse functions, and the VV10 and rVV10 terms are evaluated on densities that were converged without them. CCSD(T) is on restricted Hartree–Fock orbitals in x2c-TZVPPall, with a frozen core, and without the empty natural orbitals that MP2 and HSE06 hardly fill. MP2 adds those orbitals and the step to x2c-QZVPPall with diffuse functions, without extrapolating. Whatever the cluster leaves out, such as most of a molecule's binding by dispersion, stays the hybrid's. As a test of the cut, the change from r²SCAN+rVV10 to HSE06-D3(BJ) in the barrier differs by 0.01 eV between cluster and slab, or 1% of that value. In six other cases, ωB97M-V's values on a cluster lay a mean 0.07 eV (6%) from its values on the whole slab in our DFT code, mostly binding more, and 0.19 eV (25%) for one adsorption.", "zero_point_terms": "They are harmonic, from the vibrations of 20 atoms at and around the reacting bonds, with all the others held. Each is for r²SCAN+rVV10's own states, and needn't suit a method whose value is between others. DFT's are from central differences of 0.03 Å, which soften the turning of an X–H, so that a free H₂'s or HF's reads up to about 200i cm⁻¹. "}, "known_errors": ["This sort of step hasn't been checked against measurements. Where 17 of our saddles' energies from the gas were set against experiments, mostly for small molecules on silicon and metals, r²SCAN+rVV10 was off by 0.38 eV on average (70% of their mean size), and too low in 16. On the same structures the error was 0.30 eV (55%) in rev-vdW-DF2, 0.28 eV (51%) in RPBE. These checks, and any counts of repeated searches, are from calculations in our DFT code, another code. On our DFT code's structures for 81 cases, VASP's barriers and energies differed from that code's by a mean 0.016 eV in r²SCAN+rVV10 (1.4% of their mean size), by 0.009 eV or less in HSE06-D3(BJ) and RPBE (under 1%), and by 0.031 eV in rev-vdW-DF2 (3%). In the 38 quickest of 64 cases that were repeated whole, r²SCAN+rVV10's values differed by a median 0.013 eV (1%). But three of those searches ended with another path or site, and had values up to fourfold, or 1.5 eV, apart.", "In 94 random steps of this kind, a second search with two to four times the tries found a path more than 0.1 eV lower, or one with no barrier, in 6, where barriers averaged 1.0 eV. Six slower ones hadn't ended, and neither search can find a mechanism that wasn't among its routes.", "In our DFT code, a finer k-mesh moved barriers and reaction energies by under 0.01 eV on average (under 1%), and by 0.17 eV at most.", "Energies are electronic ones, extrapolated to no smearing, with no zero-point, thermal or entropy terms and no spin–orbit coupling. They hold for this slab and coverage, and the slab's size wasn't varied for this case."], "reacting_bonds": {"site_and_mechanism": "the two bonds swap partners", "bonds_to_form": ["Ga85–Si5", "C86–H83"], "bonds_to_break": ["Ga85–C86", "Si5–H83"]}, "outcome": "One saddle was found on the path.", "values": [{"quantity": "barrier", "definition": "The energy of the saddle less that of the path's start.", "eV": {"r²SCAN+rVV10": 1.23, "CCSD(T) on a cluster": 1.53, "HSE06-D3(BJ)": 1.3, "rev-vdW-DF2": 1.21, "RPBE": 1.43, "ωB97M-V on a cluster": 1.58}, "agreement": "The slab's 3 methods with dispersion span 0.09 eV, or 7% of r²SCAN+rVV10's value.", "zero_point_term_to_add_eV": {"r²SCAN+rVV10": -0.01}}, {"quantity": "saddle's energy from the gas", "definition": "The energy of the saddle less that of the reactants apart. It's negative where the saddle lies below the gas's level.", "eV": {"r²SCAN+rVV10": 0.81, "CCSD(T) on a cluster": 1.06, "HSE06-D3(BJ)": 0.79, "rev-vdW-DF2": 0.8, "RPBE": 1.67, "ωB97M-V on a cluster": 1.12}, "agreement": "The slab's 3 methods with dispersion agree on the sign, and span 0.02 eV, or 2% of r²SCAN+rVV10's value. RPBE, without dispersion, has the same sign as r²SCAN+rVV10.", "zero_point_term_to_add_eV": {"r²SCAN+rVV10": 0.03}}, {"quantity": "reverse barrier", "definition": "The energy of the saddle less that of the path's end.", "eV": {"r²SCAN+rVV10": 1.79, "CCSD(T) on a cluster": 2.05, "HSE06-D3(BJ)": 1.89, "rev-vdW-DF2": 1.76, "RPBE": 2.03, "ωB97M-V on a cluster": 2.07}, "agreement": "The slab's 3 methods with dispersion span 0.13 eV, or 7% of r²SCAN+rVV10's value.", "zero_point_term_to_add_eV": {"r²SCAN+rVV10": -0.08}}, {"quantity": "largest rise", "definition": "Each method's own largest rise from one state to a later one, between the reactants and the products, among the states that it calculated. In r²SCAN+rVV10 it's from the path's start to the saddle.", "eV": {"r²SCAN+rVV10": 1.23, "CCSD(T) on a cluster": 1.53, "HSE06-D3(BJ)": 1.3, "rev-vdW-DF2": 1.21, "RPBE": 1.67, "ωB97M-V on a cluster": 1.58}, "agreement": "The slab's 3 methods with dispersion span 0.09 eV, or 7% of r²SCAN+rVV10's value.", "zero_point_term_to_add_eV": {"r²SCAN+rVV10": -0.01}}, {"quantity": "adsorption energy", "definition": "The energy of the path's start less that of the reactants apart. It's negative where the gas binds, before it reacts. Only places near the reacting sites were searched.", "eV": {"r²SCAN+rVV10": -0.42, "CCSD(T) on a cluster": -0.47, "HSE06-D3(BJ)": -0.5, "rev-vdW-DF2": -0.41, "RPBE": 0.24, "ωB97M-V on a cluster": -0.46}, "agreement": "The slab's 3 methods with dispersion agree on the sign, and span 0.09 eV, or 21% of r²SCAN+rVV10's value. RPBE, without dispersion, has the opposite sign to r²SCAN+rVV10.", "zero_point_term_to_add_eV": {"r²SCAN+rVV10": 0.04}}, {"quantity": "reaction energy", "definition": "The energy of the products apart less that of the reactants apart. It's negative where the step releases energy. The surface after was relaxed from this path's end, and may not be in its lowest form.", "eV": {"r²SCAN+rVV10": -0.86, "CCSD(T) on a cluster": -0.85, "HSE06-D3(BJ)": -0.96, "rev-vdW-DF2": -0.84, "RPBE": -0.45, "ωB97M-V on a cluster": -0.82}, "agreement": "The slab's 3 methods with dispersion agree on the sign, and span 0.12 eV, or 14% of r²SCAN+rVV10's value. RPBE, without dispersion, has the same sign as r²SCAN+rVV10.", "zero_point_term_to_add_eV": {"r²SCAN+rVV10": 0.09}}, {"quantity": "reaction energy before anything leaves", "definition": "The energy of the path's end less that of the reactants apart.", "eV": {"r²SCAN+rVV10": -0.98, "CCSD(T) on a cluster": -0.99, "HSE06-D3(BJ)": -1.1, "rev-vdW-DF2": -0.97, "RPBE": -0.36, "ωB97M-V on a cluster": -0.95}, "agreement": "The slab's 3 methods with dispersion agree on the sign, and span 0.13 eV, or 13% of r²SCAN+rVV10's value. RPBE, without dispersion, has the same sign as r²SCAN+rVV10.", "zero_point_term_to_add_eV": {"r²SCAN+rVV10": 0.11}}, {"quantity": "desorption energy of what leaves", "definition": "The energy of the products apart less that of the path's end. It includes the surface's relaxation afterwards, and no barrier to it was searched for.", "eV": {"r²SCAN+rVV10": 0.12, "CCSD(T) on a cluster": 0.14, "HSE06-D3(BJ)": 0.14, "rev-vdW-DF2": 0.12, "RPBE": -0.08, "ωB97M-V on a cluster": 0.13}, "agreement": "The slab's 3 methods with dispersion agree on the sign, and span 0.02 eV, or 17% of r²SCAN+rVV10's value. RPBE, without dispersion, has the opposite sign to r²SCAN+rVV10.", "zero_point_term_to_add_eV": {"r²SCAN+rVV10": -0.02}}], "rate_constants": {"about": "log₁₀ of rates in s⁻¹ over one saddle at one site, by harmonic transition-state theory. Each takes its method's energies, and r²SCAN+rVV10's quantum vibrations of the atoms that the zero-point terms cover, with those under 50 cm⁻¹ raised to that. The spread is that of the methods with dispersion. It isn't the whole error, since tunnelling, other paths, anharmonic motion and the other atoms' entropy are left out. None is given where a barrier is too low for the theory, or from a molecule that the method binds by under 3kT. They haven't been checked against measurements, and aren't rates of growth or etching.", "tables": [{"of": "From the gas over the saddle. It's for a free site and an ideal gas at 1 Torr, and holds while adsorbed molecules mostly desorb again. None is given where they would mostly fill the site.", "rates": [{"celsius": 400, "log10_per_second": {"r²SCAN+rVV10": -6.5, "CCSD(T) on a cluster": -8.4, "HSE06-D3(BJ)": -6.3, "rev-vdW-DF2": -6.3, "RPBE": -12.9, "ωB97M-V on a cluster": -8.7}, "spread_in_decades": 2.4}, {"celsius": 600, "log10_per_second": {"r²SCAN+rVV10": -4.9, "CCSD(T) on a cluster": -6.3, "HSE06-D3(BJ)": -4.8, "rev-vdW-DF2": -4.8, "RPBE": -9.8, "ωB97M-V on a cluster": -6.6}, "spread_in_decades": 1.8}, {"celsius": 800, "log10_per_second": {"r²SCAN+rVV10": -3.8, "CCSD(T) on a cluster": -5.0, "HSE06-D3(BJ)": -3.7, "rev-vdW-DF2": -3.7, "RPBE": -7.8, "ωB97M-V on a cluster": -5.3}, "spread_in_decades": 1.6}, {"celsius": 1000, "log10_per_second": {"r²SCAN+rVV10": -3.1, "CCSD(T) on a cluster": -4.1, "HSE06-D3(BJ)": -3.0, "rev-vdW-DF2": -3.0, "RPBE": -6.5, "ωB97M-V on a cluster": -4.3}, "spread_in_decades": 1.3}]}, {"of": "From the path's start over the saddle. The molecule can desorb instead, so this doesn't rank gases by how readily they react.", "rates": [{"celsius": 400, "log10_per_second": {"r²SCAN+rVV10": 2.7, "CCSD(T) on a cluster": 0.5, "HSE06-D3(BJ)": 2.2, "rev-vdW-DF2": 2.9, "RPBE": null, "ωB97M-V on a cluster": 0.1}, "spread_in_decades": 2.8}, {"celsius": 600, "log10_per_second": {"r²SCAN+rVV10": 4.8, "CCSD(T) on a cluster": 3.1, "HSE06-D3(BJ)": 4.5, "rev-vdW-DF2": 4.9, "RPBE": null, "ωB97M-V on a cluster": 2.8}, "spread_in_decades": 2.1}, {"celsius": 800, "log10_per_second": {"r²SCAN+rVV10": 6.1, "CCSD(T) on a cluster": 4.7, "HSE06-D3(BJ)": 5.8, "rev-vdW-DF2": 6.2, "RPBE": null, "ωB97M-V on a cluster": 4.5}, "spread_in_decades": 1.7}, {"celsius": 1000, "log10_per_second": {"r²SCAN+rVV10": 7.0, "CCSD(T) on a cluster": 5.8, "HSE06-D3(BJ)": 6.8, "rev-vdW-DF2": 7.1, "RPBE": null, "ωB97M-V on a cluster": 5.7}, "spread_in_decades": 1.4}]}]}, "notes": ["HSE06-D3(BJ)'s exact exchange is on VASP's coarser grid (PRECFOCK = Fast). "], "states": {"about": "All of these are r²SCAN+rVV10's, unless a key names another method. An atom's number is its place in the cell, and a bonded neighbour is any atom within about 1.3 times the sum of the covalent radii, which at a saddle can be a mere contact. Energies count from the surface before the step, with any arriving gas far away. An imaginary wavenumber is from DFT's curvature along a direction that the optimiser's model gave, so its size is roughly a lower limit. Stiff vibrations are the harmonic ones above 1300 cm⁻¹, of the atoms around the reacting bonds alone. A slab's gap and edges are those of the whole thin slab at its k-points, surface states and underside included, so they aren't the material's own. Those points omit Γ, so they can overstate even the slab's gap, and serve only to compare states. Where a molecule has no bound empty level, its LUMO is a state of its box. The dipole is the whole cell's, and is positive where its positive end is on top. Bader's charges are left out where their basins were doubtful, and on a slab with covalent bonds between like atoms, where their signs can mislead. Hirshfeld's are on another scale, and are usually several times smaller. ", "in_order": [{"state": "the surface before the step", "is": "a minimum", "lengths_Å": {"Si5–H83": 1.49}, "stiff_vibrations_per_cm": [2144, 2147, 2151], "bonded_neighbours_Å": {"Si5": "H83 1.49, Si2 2.34, Si3 2.34, Si17 2.35", "H83": "Si5 1.49"}, "hirshfeld_charges_e": {"Si5": 0.07, "H83": -0.07}, "gap_eV": {"r²SCAN+rVV10": 2.07, "HSE06-D3(BJ)": 2.51}, "band_edges_from_the_vacuum_eV": {"r²SCAN+rVV10": {"highest_filled": -5.3, "lowest_empty": -3.23}, "HSE06-D3(BJ)": {"highest_filled": -5.53, "lowest_empty": -3.02}}, "dipole_e_Å": 0.0}, {"state": "the arriving gas", "is": "a molecule of GaC₃H₉", "lengths_Å": {"Ga85–C86": 1.96}, "bonded_neighbours_Å": {"Ga85": "C94 1.96, C90 1.96, C86 1.96", "C86": "H89 1.09, H88 1.09, H87 1.10, Ga85 1.96"}, "hirshfeld_charges_e": {"Ga85": 0.48, "C86": -0.25}, "homo_lumo_gap_eV": {"r²SCAN+rVV10": 5.42, "HSE06-D3(BJ)": 6.16}}, {"state": "the path's start", "is": "a minimum", "energy_eV": -0.42, "lengths_Å": {"Ga85–Si5": 3.52, "C86–H83": 2.92, "Ga85–C86": 1.97, "Si5–H83": 1.51}, "bonded_neighbours_Å": {"Si5": "H83 1.51, Si3 2.34, Si2 2.34, Si17 2.36", "H83": "Si5 1.51", "Ga85": "C90 1.97, C86 1.97, C94 1.97", "C86": "H88 1.09, H89 1.09, H87 1.10, Ga85 1.97"}, "hirshfeld_charges_e": {"Si5": 0.08, "H83": -0.07, "Ga85": 0.42, "C86": -0.24}, "gap_eV": {"r²SCAN+rVV10": 2.07, "HSE06-D3(BJ)": 2.51}, "dipole_e_Å": -0.08}, {"state": "the saddle", "is": "a saddle", "energy_eV": 0.81, "lengths_Å": {"Ga85–Si5": 2.72, "C86–H83": 1.57, "Ga85–C86": 2.16, "Si5–H83": 1.94}, "angles_deg": {"C86–Ga85–Si5": 91, "H83–Si5–Ga85": 39, "Ga85–C86–H83": 52, "Si5–H83–C86": 172}, "imaginary_wavenumber_per_cm": 1231, "bonded_neighbours_Å": {"Si5": "Si2 2.35, Si3 2.35, Si17 2.38, Ga85 2.72", "H83": "Ga85 1.72", "Ga85": "H83 1.72, C90 1.95, C94 1.95, C86 2.16, Si5 2.72", "C86": "H88 1.09, H89 1.09, H87 1.10, Ga85 2.16"}, "hirshfeld_charges_e": {"Si5": 0.0, "H83": 0.0, "Ga85": 0.37, "C86": -0.18}, "gap_eV": {"r²SCAN+rVV10": 2.03, "HSE06-D3(BJ)": 2.46}, "dipole_e_Å": 0.25}, {"state": "the path's end", "is": "a minimum", "energy_eV": -0.98, "lengths_Å": {"Ga85–Si5": 2.42, "C86–H83": 1.09, "Ga85–C86": 3.89, "Si5–H83": 4.68}, "bonded_neighbours_Å": {"Si5": "Si2 2.35, Si3 2.35, Si17 2.36, Ga85 2.42", "H83": "C86 1.09", "Ga85": "C90 1.96, C94 1.97, Si5 2.42", "C86": "H88 1.09, H89 1.09, H87 1.09, H83 1.09"}, "hirshfeld_charges_e": {"Si5": -0.04, "H83": 0.03, "Ga85": 0.37, "C86": -0.16}, "gap_eV": {"r²SCAN+rVV10": 2.03, "HSE06-D3(BJ)": 2.46}, "dipole_e_Å": 0.16}, {"state": "the surface after the step", "is": "a minimum", "lengths_Å": {"Ga85–Si5": 2.41}, "bonded_neighbours_Å": {"Si5": "Si2 2.35, Si17 2.35, Si3 2.35, Ga85 2.41", "Ga85": "C90 1.96, C94 1.97, Si5 2.41"}, "hirshfeld_charges_e": {"Si5": -0.04, "Ga85": 0.37}, "gap_eV": {"r²SCAN+rVV10": 2.03, "HSE06-D3(BJ)": 2.46}, "band_edges_from_the_vacuum_eV": {"r²SCAN+rVV10": {"highest_filled": -5.09, "lowest_empty": -3.07}, "HSE06-D3(BJ)": {"highest_filled": -5.35, "lowest_empty": -2.88}}, "dipole_e_Å": 0.14}, {"state": "the leaving gas", "is": "a molecule of CH₄", "lengths_Å": {"C86–H83": 1.09}, "bonded_neighbours_Å": {"H83": "C86 1.09", "C86": "H89 1.09, H88 1.09, H87 1.09, H83 1.09"}, "hirshfeld_charges_e": {"H83": 0.04, "C86": -0.16}, "homo_lumo_gap_eV": {"r²SCAN+rVV10": 9.68, "HSE06-D3(BJ)": 10.15}}]}, "structures": {"about": "Positions in Å of the reacting groups and the atoms that hold them, with the vacuum along +z. The slab is periodic in its plane, so two bonded atoms may be printed a cell apart. The minima and saddles are r²SCAN+rVV10's.", "the path's start": "Si2 3.84 1.35 14.87; Si3 7.71 1.37 14.88; Si5 5.77 2.68 14.87; Si17 5.77 4.08 12.98; H83 5.76 3.57 16.09; Ga85 5.98 3.23 18.34; C86 4.75 4.74 18.57; H87 4.55 4.87 19.64; H88 5.16 5.68 18.20; H89 3.78 4.56 18.09; C90 7.93 3.52 18.45; H91 8.17 3.67 19.51; H92 8.50 2.65 18.10; H93 8.26 4.40 17.91; C94 5.31 1.38 18.47; H95 5.79 0.71 17.76; H96 5.57 1.01 19.47; H97 4.23 1.31 18.36", "the saddle": "Si2 3.86 1.35 14.85; Si3 7.69 1.37 14.86; Si5 5.76 2.71 15.02; Si17 5.77 4.06 13.06; H83 5.31 3.74 16.61; Ga85 6.25 2.79 17.70; C86 4.83 4.40 17.95; H87 4.86 4.23 19.04; H88 5.21 5.40 17.75; H89 3.79 4.30 17.64; C90 7.97 3.52 18.24; H91 7.88 3.77 19.31; H92 8.78 2.79 18.13; H93 8.24 4.43 17.70; C94 5.39 1.14 18.29; H95 5.72 0.27 17.71; H96 5.66 0.98 19.33; H97 4.30 1.20 18.22", "the path's end": "Si2 3.86 1.36 14.84; Si3 7.65 1.38 14.87; Si5 5.75 2.76 14.95; Si17 5.77 4.08 13.00; H83 2.70 4.56 18.01; Ga85 5.61 3.53 17.24; C86 2.49 5.18 18.88; H87 2.78 4.64 19.78; H88 3.06 6.11 18.81; H89 1.43 5.40 18.91; C90 6.08 5.23 18.10; H91 5.57 5.29 19.06; H92 7.16 5.23 18.29; H93 5.84 6.11 17.50; C94 4.98 2.08 18.42; H95 5.33 1.09 18.09; H96 5.29 2.25 19.45; H97 3.89 2.06 18.39"}, "run_times": ["relaxations with the learned potential PET-MAD and D3(BJ) (84 atoms): 26 s on 8 vCPUs (AMD EPYC).", "search for the step's paths with the learned potential PET-MAD and D3(BJ) (97 atoms): 934 s on 16 vCPUs (AMD EPYC).", "single points of a molecule or a capped cluster in HSE06-D3(BJ), ωB97M-V, r²SCAN+rVV10, in a triple-zeta basis, in PySCF, 7 runs (5 to 27 atoms): 11 to 263 s each on 8 vCPUs (AMD EPYC).", "CCSD(T) of a molecule or a capped cluster in a triple-zeta basis, with MP2 in a quadruple-zeta one, in PySCF, 3 runs (5 to 14 atoms): 10 to 82 s each on 8 vCPUs (AMD EPYC).", "CCSD(T) of a molecule or a capped cluster in a triple-zeta basis, with MP2 in a quadruple-zeta one, in PySCF, 4 runs (22 to 27 atoms): 499 to 1,482 s each on 16 vCPUs (AMD EPYC, Intel Xeon)."]}